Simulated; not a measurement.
{"material": "amorphous SiO₂/largely crystalline HfO₂ with an oxide layer of 75% Mo and 25% Ba", "family": "dipole layers between amorphous silica and largely crystalline hafnia", "design": {"dopant": "Mo", "codopant": "Ba", "share": 25}, "added_cations_1e14_per_cm2": {"Ba": 1.81, "Mo": 5.44}, "method": "Learned potentials made this structure. NEP89 quenched the two films, and PET-MAD relaxed them, and then, with every mass set to 25 u, melted the middle of the stack at 5000 K, held it at 3200 K for 4.5 ps, cooled it to 1400 K in 9 ps and then to 100 K, and relaxed it. r²SCAN at 500 eV (PAW, Γ point, dipole correction) then relaxed it for up to 12 steps, towards 0.12 eV/Å. Atoms tagged 0 stayed where the potentials put them, and those tagged 2 moved as one body. The undoped stacks' and crystalline oxides' values were calculated beforehand in the DFT code, with the same PAW files. A threshold shift is the vacuum step of a blank, which is the same stack with a layer of HfO₂, less this stack's.", "check_against_measurements": "This method missed its check: for six elements, differences between mean shifts were 0.32 V off, where 0.25 was allowed and predicting no change gives 0.44. That supports a large change's direction, and not its size. The other quantities are unchecked. No measured shift was compared for Ba. No measured shift was compared for Mo.", "limits": "There is no silicon channel, gate metal or fixed charge, and the layer was put at the interface by hand. The potentials have no explicit long-range electrostatics. PET-MAD's energies favour large dipoles more than r²SCAN's do, so it probably exaggerates differences between layers. The slab's free faces can set its gap. The melt's height is fixed by an assumed volume for each oxide, which the added thickness mostly repeats.", "note": "This is one small glass. Its step scatters from glass to glass by 0.6 to 1.2 V, depending on the layer, so only the mean of many is a prediction. A state's shares are as the DFT code divides it among the atoms, and another division would give other shares.", "zero_of_the_shifts": "The blank only adds HfO₂ to HfO₂, which should shift nothing, yet its vacuum step lies 0.26 ± 0.05 V from that of the stack with no layer, for an unknown cause. So the zero of these shifts is unsure by about that much, and those from the blank were mostly more negative than the measured ones.", "threshold_shift_of_all_cells_V": {"mean": -0.727, "standard_error": 0.089, "cells": 125, "mean_from_the_stack_with_no_layer": -0.458}, "r2SCAN": {"vacuum_step_hafnia_less_silica_eV": -0.111, "slab_gap_eV": 1.485, "highest_filled_state_shares": {"Si": 0.0, "O": 0.94, "Hf": 0.06, "Mo": 0.0, "Ba": 0.0}, "lowest_empty_state_shares": {"Si": 0.02, "O": 0.34, "Hf": 0.0, "Mo": 0.64, "Ba": 0.0}, "threshold_shift_V": -1.049, "largest_force_left_eV_per_angstrom": 0.091, "dopants": {"Ba": {"effective_coordination_number": 4.51, "oxygen_bond_angstrom": 2.671, "share_of_its_oxygens_on_Si": 0.33, "share_of_its_oxygens_on_Hf": 0.56}, "Mo": {"effective_coordination_number": 4.08, "oxygen_bond_angstrom": 1.795, "share_of_its_oxygens_on_Si": 0.15, "share_of_its_oxygens_on_Hf": 0.5}}, "Si_O_Si_bridges": 45, "oxygens_on_one_Si": 7, "O_O_bonds": 0}, "structure_from_the_learned_potentials": {"cell_angstrom": [10.5, 10.5, 31.0], "elements": "Si Si O O Si O Si O Si Si O O O O O O Si O O Si O O Si O O O O O Si O O O O Si O O Si Si O O Si O Si Si O O Si Si O O O O O O Si O O O O O O O Si O O Si O Si Si O O Si O O O O O O Hf O Hf O O O Hf O O O O O O O Hf O O Hf O O O Hf O Hf Hf Hf Hf O Hf O Hf Hf O Hf O O O O O Hf O O Hf Hf O O Hf Hf O O O O O O O O O Hf Hf O O O Hf O Hf Hf O O O O O O O Mo Ba O O O O O Mo Mo Mo O O O O O O Mo Mo O Ba O", "tags": "0101000011100001110111100100111111100110000111000101011000111001111011102221111221112111112212221111212212212112212121122121211112111222112111121111111111111111111111111111", "positions_angstrom": [[4.026, 0.804, 6.268], [5.971, 9.443, 16.561], [7.85, 9.579, 5.422], [8.112, 6.024, 10.102], [6.425, 9.243, 6.18], [7.815, 1.216, 8.636], [9.622, 6.257, 6.098], [5.628, 2.714, 8.916], [5.055, 8.197, 10.766], [2.731, 2.625, 10.801], [2.452, 5.691, 11.798], [0.784, 2.546, 5.577], [5.471, 4.987, 5.629], [0.204, 5.222, 5.397], [9.85, 6.064, 7.716], [6.236, 7.727, 9.782], [7.077, 2.357, 9.44], [1.734, 9.949, 9.675], [6.724, 6.075, 7.69], [6.714, 6.268, 9.297], [10.314, 4.613, 9.928], [3.581, 3.872, 10.265], [8.756, 4.559, 10.34], [9.876, 7.841, 5.75], [8.093, 5.905, 5.588], [4.668, 9.758, 10.517], [2.8, 4.302, 5.517], [1.184, 4.244, 7.59], [6.292, 9.128, 13.359], [6.793, 2.029, 11.001], [1.68, 6.191, 9.186], [2.119, 1.949, 9.466], [6.924, 2.604, 13.567], [4.742, 4.046, 9.187], [5.672, 5.173, 9.855], [3.598, 0.368, 7.802], [8.024, 10.09, 8.546], [2.297, 6.744, 10.563], [5.469, 8.047, 12.349], [4.524, 2.376, 6.112], [1.084, 0.961, 5.881], [5.212, 10.276, 5.796], [9.383, 9.387, 5.992], [8.808, 10.192, 11.652], [6.147, 9.6, 14.942], [3.757, 1.591, 11.501], [1.238, 4.073, 5.978], [2.177, 0.593, 8.59], [4.113, 4.438, 7.769], [4.534, 2.207, 15.579], [6.049, 7.687, 5.781], [3.767, 7.325, 10.34], [2.629, 0.649, 5.4], [8.334, 9.781, 10.137], [7.792, 2.458, 12.194], [6.734, 9.429, 7.782], [9.28, 9.691, 7.597], [1.032, 0.646, 7.468], [8.053, 3.616, 9.237], [8.492, 3.869, 11.79], [1.277, 7.844, 11.139], [10.432, 10.447, 5.299], [4.257, 4.004, 6.212], [8.863, 1.246, 12.198], [5.228, 10.44, 12.941], [1.365, 9.446, 11.18], [10.403, 9.845, 11.786], [0.467, 5.274, 8.61], [4.081, 0.056, 11.82], [7.797, 9.491, 12.73], [2.599, 9.876, 12.185], [6.55, 6.152, 6.095], [5.499, 9.836, 24.889], [7.965, 8.417, 23.546], [2.949, 9.96, 25.002], [7.125, 1.344, 19.338], [0.063, 4.71, 22.846], [0.121, 1.119, 22.942], [6.378, 6.927, 18.571], [10.472, 9.988, 25.045], [9.801, 1.413, 24.692], [1.744, 9.916, 16.197], [0.112, 8.237, 22.922], [8.293, 7.592, 19.086], [9.568, 4.751, 24.559], [3.198, 4.462, 16.475], [4.503, 0.342, 20.755], [8.272, 6.537, 21.864], [9.575, 5.421, 20.02], [0.403, 7.276, 18.932], [3.06, 6.618, 24.93], [7.989, 4.565, 23.375], [6.159, 1.83, 21.062], [0.564, 3.076, 24.839], [8.434, 6.443, 25.02], [6.72, 10.022, 23.319], [7.419, 2.621, 22.292], [6.662, 2.783, 17.328], [5.357, 5.206, 22.792], [4.987, 8.9, 20.796], [5.529, 1.361, 23.083], [2.976, 1.556, 20.392], [4.204, 8.3, 24.44], [1.894, 3.072, 23.313], [2.758, 0.689, 17.238], [2.717, 8.327, 23.026], [1.605, 10.023, 23.396], [4.472, 2.974, 20.932], [4.256, 1.113, 24.693], [7.84, 9.912, 19.318], [9.523, 2.503, 20.727], [9.626, 8.092, 24.597], [0.374, 6.503, 24.901], [5.386, 8.397, 22.729], [2.794, 4.865, 23.086], [5.726, 4.629, 15.426], [5.782, 1.804, 25.701], [5.044, 4.921, 20.752], [9.386, 0.709, 18.583], [8.651, 3.023, 25.401], [6.93, 6.392, 23.503], [8.672, 4.14, 21.409], [8.04, 0.933, 23.971], [6.868, 4.189, 20.419], [4.323, 5.0, 24.594], [9.496, 5.916, 18.149], [2.692, 6.879, 17.836], [6.848, 10.13, 21.26], [5.211, 5.155, 18.554], [3.48, 3.077, 24.764], [1.701, 10.404, 21.338], [6.006, 8.921, 19.085], [7.594, 5.786, 17.306], [5.552, 6.829, 24.877], [2.734, 1.209, 23.172], [1.687, 6.527, 23.332], [4.849, 3.582, 17.42], [9.483, 9.549, 20.578], [6.012, 4.356, 25.381], [10.395, 5.433, 12.661], [0.078, 0.853, 20.564], [1.166, 6.787, 21.249], [9.749, 7.455, 20.904], [6.841, 2.87, 24.461], [1.602, 3.165, 11.828], [3.829, 2.222, 18.428], [0.939, 3.355, 14.34], [4.212, 3.764, 13.252], [8.39, 5.157, 14.67], [1.702, 0.783, 18.961], [1.978, 5.54, 14.496], [7.76, 6.504, 15.456], [3.181, 7.838, 15.532], [1.611, 2.37, 16.624], [4.492, 10.046, 16.955], [9.198, 7.388, 16.055], [8.885, 1.878, 16.212], [5.563, 6.884, 20.468], [8.328, 2.208, 17.817], [5.358, 3.249, 14.387], [1.373, 4.724, 12.94], [3.075, 5.481, 20.114], [5.9, 7.76, 16.731], [7.365, 9.995, 17.217], [3.159, 8.372, 20.039], [0.409, 5.027, 16.85], [9.108, 3.714, 18.195], [2.235, 6.938, 19.531], [1.55, 4.014, 15.946], [7.055, 7.502, 14.16], [9.716, 10.043, 15.704], [1.644, 2.671, 21.274]]}, "structure_after_r2SCAN": {"cell_angstrom": [10.5, 10.5, 31.0], "elements": "Si Si O O Si O Si O Si Si O O O O O O Si O O Si O O Si O O O O O Si O O O O Si O O Si Si O O Si O Si Si O O Si Si O O O O O O Si O O O O O O O Si O O Si O Si Si O O Si O O O O O O Hf O Hf O O O Hf O O O O O O O Hf O O Hf O O O Hf O Hf Hf Hf Hf O Hf O Hf Hf O Hf O O O O O Hf O O Hf Hf O O Hf Hf O O O O O O O O O Hf Hf O O O Hf O Hf Hf O O O O O O O Mo Ba O O O O O Mo Mo Mo O O O O O O Mo Mo O Ba O", "tags": "0101000011100001110111100100111111100110000111000101011000111001111011102221111221112111112212221111212212212112212121122121211112111222112111121111111111111111111111111111", "positions_angstrom": [[4.026, 0.804, 6.268], [6.086, 9.267, 16.512], [7.85, 9.579, 5.422], [8.131, 6.009, 10.104], [6.425, 9.243, 6.18], [7.815, 1.216, 8.636], [9.622, 6.257, 6.098], [5.628, 2.714, 8.916], [5.07, 8.168, 10.726], [2.775, 2.597, 10.8], [2.495, 5.656, 11.773], [0.784, 2.546, 5.577], [5.471, 4.987, 5.629], [0.204, 5.222, 5.397], [9.85, 6.064, 7.716], [6.266, 7.719, 9.754], [7.08, 2.362, 9.433], [1.757, 9.921, 9.652], [6.724, 6.075, 7.69], [6.738, 6.254, 9.296], [10.33, 4.588, 9.915], [3.598, 3.855, 10.256], [8.775, 4.541, 10.324], [9.876, 7.841, 5.75], [8.093, 5.905, 5.588], [4.692, 9.731, 10.485], [2.8, 4.302, 5.517], [1.184, 4.244, 7.59], [6.35, 9.014, 13.316], [6.814, 2.035, 10.993], [1.672, 6.198, 9.181], [2.13, 1.933, 9.474], [7.044, 2.562, 13.558], [4.755, 4.048, 9.184], [5.69, 5.167, 9.856], [3.598, 0.368, 7.802], [8.024, 10.09, 8.546], [2.325, 6.719, 10.555], [5.481, 7.977, 12.301], [4.524, 2.376, 6.112], [1.084, 0.961, 5.881], [5.212, 10.276, 5.796], [9.383, 9.387, 5.992], [8.844, 10.137, 11.625], [6.188, 9.453, 14.891], [3.814, 1.567, 11.485], [1.238, 4.073, 5.978], [2.177, 0.593, 8.59], [4.113, 4.438, 7.769], [4.66, 2.151, 15.441], [6.049, 7.687, 5.781], [3.786, 7.302, 10.281], [2.629, 0.649, 5.4], [8.354, 9.752, 10.113], [7.855, 2.421, 12.163], [6.734, 9.429, 7.782], [9.28, 9.691, 7.597], [1.032, 0.646, 7.468], [8.055, 3.619, 9.213], [8.55, 3.83, 11.761], [1.335, 7.825, 11.168], [10.432, 10.447, 5.299], [4.257, 4.004, 6.212], [8.9, 1.196, 12.132], [5.292, 10.364, 12.9], [1.406, 9.427, 11.163], [10.439, 9.808, 11.754], [0.467, 5.274, 8.61], [4.134, 0.028, 11.802], [7.844, 9.41, 12.683], [2.637, 9.876, 12.159], [6.55, 6.152, 6.095], [5.65, 9.623, 24.771], [8.115, 8.204, 23.429], [3.1, 9.747, 24.885], [7.246, 1.146, 19.205], [0.214, 4.496, 22.729], [0.259, 0.912, 22.817], [6.518, 6.736, 18.484], [10.623, 9.774, 24.928], [9.951, 1.2, 24.575], [1.895, 9.723, 16.115], [0.26, 8.017, 22.802], [8.427, 7.397, 18.997], [9.718, 4.538, 24.442], [3.337, 4.283, 16.39], [4.658, 0.131, 20.628], [8.422, 6.32, 21.742], [9.704, 5.208, 19.901], [0.522, 7.082, 18.822], [3.211, 6.404, 24.812], [8.14, 4.352, 23.258], [6.31, 1.642, 20.952], [0.715, 2.863, 24.721], [8.584, 6.23, 24.902], [6.871, 9.808, 23.202], [7.603, 2.39, 22.17], [6.778, 2.584, 17.176], [5.512, 4.98, 22.676], [5.118, 8.691, 20.684], [5.679, 1.148, 22.966], [3.129, 1.347, 20.304], [4.354, 8.086, 24.323], [2.044, 2.859, 23.196], [2.875, 0.499, 17.173], [2.867, 8.113, 22.909], [1.756, 9.81, 23.278], [4.593, 2.771, 20.859], [4.406, 0.9, 24.576], [7.976, 9.716, 19.235], [9.659, 2.314, 20.575], [9.777, 7.879, 24.48], [0.524, 6.29, 24.784], [5.528, 8.198, 22.612], [2.945, 4.652, 22.968], [5.85, 4.632, 15.372], [5.932, 1.59, 25.583], [5.174, 4.714, 20.652], [9.511, 0.508, 18.452], [8.802, 2.81, 25.284], [7.08, 6.178, 23.385], [8.81, 3.934, 21.296], [8.19, 0.72, 23.854], [6.979, 3.938, 20.317], [4.474, 4.787, 24.477], [9.615, 5.714, 18.051], [2.8, 6.675, 17.715], [7.002, 9.926, 21.139], [5.36, 4.959, 18.461], [3.631, 2.864, 24.646], [1.853, 10.186, 21.233], [6.137, 8.72, 18.973], [7.718, 5.596, 17.206], [5.703, 6.616, 24.759], [2.884, 0.995, 23.054], [1.838, 6.314, 23.214], [4.982, 3.395, 17.343], [9.631, 9.352, 20.47], [6.163, 4.143, 25.263], [10.453, 5.399, 12.681], [0.231, 0.674, 20.483], [1.31, 6.573, 21.119], [9.892, 7.264, 20.79], [6.992, 2.657, 24.344], [1.641, 3.138, 11.804], [3.961, 2.036, 18.333], [1.063, 3.25, 14.27], [4.365, 3.785, 13.165], [8.446, 5.007, 14.546], [1.831, 0.58, 18.87], [2.075, 5.454, 14.479], [7.801, 6.335, 15.352], [3.365, 7.67, 15.455], [1.737, 2.184, 16.552], [4.622, 9.881, 16.916], [9.254, 7.209, 15.918], [9.006, 1.653, 16.082], [5.727, 6.675, 20.377], [8.446, 1.994, 17.683], [5.485, 3.253, 14.321], [1.435, 4.681, 12.94], [3.216, 5.261, 19.992], [6.026, 7.58, 16.639], [7.497, 9.802, 17.127], [3.31, 8.142, 19.912], [0.563, 4.849, 16.811], [9.217, 3.505, 18.048], [2.364, 6.714, 19.415], [1.686, 3.832, 15.895], [7.107, 7.366, 14.057], [9.876, 9.797, 15.706], [1.761, 2.434, 21.161]]}, "run_times": ["melt and quench of 2 cells with the learned potential PET-MAD, 64 runs (172 atoms): 2,215 to 5,011 s each on 4 vCPUs (AMD EPYC, Intel Xeon).", "r²SCAN relaxation, 128 runs (172 atoms): 112 to 2,247 s each on 16 vCPUs (AMD EPYC, Intel Xeon).", "HSE06 single point, 4 runs (172 atoms): 556 to 752 s each on 16 vCPUs (AMD EPYC, Intel Xeon)."]}